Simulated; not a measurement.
{"material": "amorphous Zr₀.₉Ta₀.₁O₂.₀₅ on 4H-SiC", "family": "amorphous insulators on GaN and silicon carbide", "design": {"channel": "4H-SiC", "host": "Zr", "guest": "Ta", "share": 0.1, "nitrogen": 0}, "what": "one cell of amorphous Zr₀.₉Ta₀.₁O₂.₀₅", "formula": "Ta4Zr31O72", "method": "Quenched from the melt with the learned potential PET-MAD, which also gave the vibrations, and relaxed with its cell in r²SCAN (our DFT code). The gap with vibrations is from one snapshot, so its difference from the gap at rest is noisy. A gap is at Γ. It passes over one filled level for every 20 anions, and up to as many empty ones that are spread over fewer than ten atoms. The optical permittivity is from r²SCAN in VASP.", "check_against_measurements": {"summary": "Barriers for holes were compared with 18 photoemission values from three groups, mostly of simple oxides on GaN. A change of insulator within one group's values was 0.63 eV off, against 1.03 eV for predicting no change, but among the metal oxides alone it was hardly better than predicting no change. Barriers for electrons failed the same check (1.6 eV off, no better than no change), and oxynitrides, the interface's own dipole and the other properties are unchecked.", "properties": {"barrier for holes": {"bar": "missed, with an error in a change of 0.63 eV, where 0.5 was allowed and predicting no change gives 1.03", "least_change_taken_as_resolved": "0.65 eV"}}, "failed": {"barrier for electrons": "an error in a change of 1.63 eV, against a bar of 0.50 and 1.60 for predicting no change"}}, "known_limit": "Against 12 measured cases on GaN and SiC, ten of this method's conduction edges were within about 0.8 eV, as often high as low. MgO's was about 3 eV too low, and that of an oxide of Al and Ti 1.5 eV too high. So a change in the barrier for electrons between insulators was no better than predicting none.", "caveats": ["By our own rule, a cell is partly crystallised if its cations' strongest Bragg peak is over half a perfect crystal's. Glassy ones have 0.15 to 0.4 of it, and some lie between.", "The hybrid's gaps of these glasses can miss those of real films by about 2 eV either way. Silica's is 9.9 eV against a measured 8.9 (Afanas'ev and Stesmans, 2000), and MgO's barriers on GaN are 2.3 eV for holes and 0.1 for electrons, against a measured 1.2 and 2.8 (Supardan and colleagues, 2019)."], "quench_ps": 13.8, "partly_crystallised": false, "density_g_cm3": 5.141, "optical_permittivity_zz": 4.107, "gap_ev": {"r2scan": 3.865, "hse06": 4.931, "dielectric_dependent_pbe0": 5.636, "dielectric_dependent_pbe0_with_vibrations": 5.341}, "cations": {"Ta": {"anions_around": 6.0, "median_bond_angstrom": 1.994}, "Zr": {"anions_around": 6.355, "median_bond_angstrom": 2.115}}, "largest_force_left_ev_angstrom": 0.065, "structure_from_learned_potential": {"lattice_angstrom": [[11.512, 0.0, 0.0], [0.0, 11.512, 0.0], [0.0, 0.0, 11.512]], "sites_fractional": [["Zr", 0.1146, 0.1438, 0.6247], ["O", 0.0256, 0.012, 0.5438], ["O", 0.5593, 0.5157, 0.5453], ["Zr", 0.3043, 0.5167, 0.5716], ["O", 0.5778, 0.0274, 0.8995], ["O", 0.0152, 0.4647, 0.3299], ["O", 0.9365, 0.4001, 0.7518], ["O", 0.7876, 0.4795, 0.937], ["O", 0.8355, 0.6034, 0.4318], ["O", 0.6545, 0.3104, 0.854], ["O", 0.3019, 0.0732, 0.3442], ["O", 0.8962, 0.8429, 0.5412], ["O", 0.8672, 0.3269, 0.1492], ["O", 0.4591, 0.8549, 0.3998], ["Zr", 0.3738, 0.0126, 0.1774], ["Ta", 0.9683, 0.6305, 0.3377], ["Zr", 0.8154, 0.7927, 0.1547], ["O", 0.365, 0.423, 0.2102], ["Zr", 0.3068, 0.6244, 0.9787], ["Zr", 0.8613, 0.0008, 0.6266], ["O", 0.6912, 0.3519, 0.628], ["Zr", 0.7713, 0.7292, 0.5832], ["Zr", 0.5051, 0.7084, 0.7552], ["O", 0.6129, 0.5353, 0.3427], ["O", 0.2158, 0.1077, 0.1513], ["O", 0.6757, 0.7792, 0.4178], ["O", 0.9082, 0.9551, 0.8041], ["Zr", 0.5955, 0.0172, 0.6609], ["O", 0.274, 0.9563, 0.0001], ["O", 0.3988, 0.3634, 0.5939], ["O", 0.2755, 0.8628, 0.2171], ["O", 0.2838, 0.079, 0.6105], ["Zr", 0.5158, 0.1963, 0.9083], ["Zr", 0.8693, 0.558, 0.8034], ["O", 0.1887, 0.2869, 0.6994], ["Zr", 0.2649, 0.7163, 0.3569], ["O", 0.5914, 0.7259, 0.6066], ["O", 0.9486, 0.1636, 0.6949], ["O", 0.4693, 0.5989, 0.0412], ["Zr", 0.3491, 0.9771, 0.4775], ["Ta", 0.9341, 0.3195, 0.293], ["O", 0.3726, 0.7561, 0.8749], ["Ta", 0.2279, 0.1333, 0.9688], ["Zr", 0.5292, 0.6744, 0.4369], ["Zr", 0.6219, 0.9447, 0.3808], ["Zr", 0.8002, 0.2731, 0.7447], ["O", 0.1167, 0.2963, 0.2402], ["Zr", 0.7795, 0.8361, 0.8619], ["O", 0.9845, 0.8147, 0.0837], ["O", 0.3531, 0.1053, 0.8468], ["Zr", 0.5042, 0.5207, 0.2019], ["Zr", 0.1275, 0.4262, 0.8049], ["Zr", 0.6362, 0.0107, 0.0921], ["O", 0.1472, 0.1985, 0.4575], ["Zr", 0.1979, 0.4589, 0.2422], ["O", 0.7422, 0.1115, 0.711], ["O", 0.8614, 0.2255, 0.9143], ["O", 0.4284, 0.3314, 0.8226], ["O", 0.8122, 0.3462, 0.3954], ["O", 0.5113, 0.0399, 0.509], ["O", 0.0674, 0.0486, 0.0167], ["O", 0.414, 0.5651, 0.7092], ["O", 0.8609, 0.7242, 0.7453], ["O", 0.9642, 0.1628, 0.3211], ["O", 0.3942, 0.1543, 0.045], ["O", 0.2144, 0.8641, 0.4549], ["O", 0.5221, 0.164, 0.7172], ["O", 0.7274, 0.0117, 0.5074], ["O", 0.6093, 0.5612, 0.8123], ["Zr", 0.0379, 0.6395, 0.0528], ["O", 0.1598, 0.5134, 0.6579], ["O", 0.2481, 0.5255, 0.398], ["O", 0.4199, 0.6559, 0.286], ["O", 0.1714, 0.5203, 0.0794], ["O", 0.9095, 0.6168, 0.1767], ["O", 0.9206, 0.7944, 0.3097], ["O", 0.261, 0.5084, 0.8703], ["O", 0.7865, 0.5567, 0.6331], ["O", 0.6302, 0.4464, 0.0914], ["O", 0.6735, 0.6927, 0.141], ["O", 0.0246, 0.5635, 0.8895], ["O", 0.7264, 0.9327, 0.2323], ["O", 0.7237, 0.8854, 0.6939], ["O", 0.8236, 0.6934, 0.963], ["O", 0.4736, 0.8986, 0.7266], ["Zr", 0.542, 0.4302, 0.7137], ["Zr", 0.975, 0.0932, 0.8777], ["O", 0.1788, 0.7427, 0.0209], ["O", 0.3602, 0.6774, 0.5113], ["O", 0.0726, 0.7, 0.4482], ["O", 0.166, 0.2777, 0.9389], ["Zr", 0.7187, 0.4679, 0.4886], ["O", 0.4886, 0.9167, 0.0687], ["Zr", 0.0331, 0.8742, 0.4298], ["Zr", 0.7456, 0.3281, 0.021], ["Zr", 0.6581, 0.6058, 0.9912], ["Ta", 0.1354, 0.1383, 0.3052], ["O", 0.5353, 0.0439, 0.2468], ["O", 0.1347, 0.0889, 0.8106], ["O", 0.775, 0.9214, 0.0205], ["O", 0.6149, 0.7676, 0.8881], ["Zr", 0.3593, 0.2255, 0.6909], ["O", 0.6401, 0.1863, 0.0543], ["O", 0.0784, 0.9766, 0.2831], ["Zr", 0.1353, 0.9019, 0.1101], ["Zr", 0.4225, 0.9285, 0.8995], ["O", 0.1308, 0.6515, 0.2452]]}, "structure_after_r2scan": {"lattice_angstrom": [[11.549, 0.159, -0.096], [0.159, 11.562, 0.144], [-0.096, 0.144, 11.383]], "sites_fractional": [["Zr", 0.1136, 0.1423, 0.6256], ["O", 0.0244, 0.0122, 0.545], ["O", 0.5624, 0.5218, 0.548], ["Zr", 0.3005, 0.5246, 0.5742], ["O", 0.5756, 0.0256, 0.8954], ["O", 0.0232, 0.4657, 0.3305], ["O", 0.9352, 0.3974, 0.756], ["O", 0.7845, 0.4762, 0.9389], ["O", 0.8434, 0.6039, 0.4365], ["O", 0.6507, 0.3123, 0.8515], ["O", 0.3005, 0.0642, 0.3484], ["O", 0.8975, 0.8441, 0.5429], ["O", 0.8665, 0.3358, 0.1511], ["O", 0.4606, 0.8568, 0.3957], ["Zr", 0.3739, 0.0079, 0.1798], ["Ta", 0.9745, 0.6311, 0.3429], ["Zr", 0.8145, 0.7894, 0.156], ["O", 0.3711, 0.4197, 0.2201], ["Zr", 0.3049, 0.6241, 0.9736], ["Zr", 0.8607, 0.0015, 0.6256], ["O", 0.6916, 0.3533, 0.6261], ["Zr", 0.7726, 0.7309, 0.5824], ["Zr", 0.5028, 0.7099, 0.7521], ["O", 0.6179, 0.5363, 0.3441], ["O", 0.219, 0.1085, 0.1504], ["O", 0.677, 0.7777, 0.4164], ["O", 0.9074, 0.9516, 0.806], ["Zr", 0.5953, 0.0213, 0.6604], ["O", 0.2741, 0.9551, 0.9993], ["O", 0.3958, 0.3714, 0.5904], ["O", 0.2752, 0.8571, 0.2167], ["O", 0.2842, 0.0817, 0.6109], ["Zr", 0.5136, 0.1965, 0.9053], ["Zr", 0.8676, 0.5559, 0.8071], ["O", 0.1847, 0.2854, 0.696], ["Zr", 0.2644, 0.7197, 0.3534], ["O", 0.5927, 0.7301, 0.6067], ["O", 0.9466, 0.1623, 0.6953], ["O", 0.4673, 0.5983, 0.0419], ["Zr", 0.3505, 0.9688, 0.4895], ["Ta", 0.9407, 0.3227, 0.2936], ["O", 0.3711, 0.7589, 0.8709], ["Ta", 0.2285, 0.1314, 0.9667], ["Zr", 0.5299, 0.6767, 0.4369], ["Zr", 0.6215, 0.9454, 0.3797], ["Zr", 0.8004, 0.2721, 0.7451], ["O", 0.1211, 0.2961, 0.2405], ["Zr", 0.7789, 0.8341, 0.8614], ["O", 0.9829, 0.8148, 0.0819], ["O", 0.352, 0.1073, 0.8436], ["Zr", 0.505, 0.5186, 0.2049], ["Zr", 0.1254, 0.4246, 0.8053], ["Zr", 0.6331, 0.0088, 0.0896], ["O", 0.1441, 0.1967, 0.4563], ["Zr", 0.2033, 0.457, 0.2455], ["O", 0.7413, 0.1132, 0.7094], ["O", 0.8581, 0.2195, 0.9178], ["O", 0.4239, 0.3316, 0.8196], ["O", 0.8261, 0.3494, 0.4036], ["O", 0.5099, 0.039, 0.5061], ["O", 0.0682, 0.0479, 0.0198], ["O", 0.4121, 0.5676, 0.7117], ["O", 0.8611, 0.7228, 0.747], ["O", 0.9668, 0.163, 0.3129], ["O", 0.3957, 0.1478, 0.0438], ["O", 0.2146, 0.8652, 0.456], ["O", 0.5205, 0.1688, 0.713], ["O", 0.727, 0.0152, 0.5038], ["O", 0.6054, 0.562, 0.8141], ["Zr", 0.0377, 0.6413, 0.0542], ["O", 0.1554, 0.5142, 0.6573], ["O", 0.25, 0.5302, 0.399], ["O", 0.4199, 0.6539, 0.2872], ["O", 0.1773, 0.5223, 0.0825], ["O", 0.9117, 0.6192, 0.18], ["O", 0.9219, 0.7948, 0.3114], ["O", 0.2584, 0.5073, 0.8699], ["O", 0.7837, 0.5587, 0.6366], ["O", 0.6297, 0.4447, 0.0942], ["O", 0.6735, 0.6926, 0.1408], ["O", 0.0238, 0.5589, 0.8932], ["O", 0.7244, 0.9297, 0.2318], ["O", 0.7232, 0.8877, 0.6924], ["O", 0.823, 0.6886, 0.9651], ["O", 0.4686, 0.9034, 0.7194], ["Zr", 0.5421, 0.432, 0.7141], ["Zr", 0.9724, 0.0884, 0.8786], ["O", 0.1758, 0.7429, 0.0132], ["O", 0.3613, 0.6832, 0.5111], ["O", 0.0797, 0.701, 0.4508], ["O", 0.1659, 0.2774, 0.9363], ["Zr", 0.7241, 0.4702, 0.4885], ["O", 0.4884, 0.9138, 0.0695], ["Zr", 0.0335, 0.8757, 0.4314], ["Zr", 0.7424, 0.3258, 0.0229], ["Zr", 0.6572, 0.6051, 0.993], ["Ta", 0.1374, 0.1348, 0.3035], ["O", 0.5339, 0.0452, 0.2437], ["O", 0.1335, 0.0854, 0.8126], ["O", 0.7716, 0.9176, 0.0192], ["O", 0.613, 0.7685, 0.8858], ["Zr", 0.3569, 0.2306, 0.6843], ["O", 0.6394, 0.184, 0.0514], ["O", 0.0798, 0.9751, 0.2806], ["Zr", 0.1344, 0.8969, 0.1072], ["Zr", 0.4218, 0.9276, 0.8971], ["O", 0.1294, 0.6562, 0.2419]]}, "run_times": ["r²SCAN and HSE06 on the channel's crystal in our DFT code (8 atoms): 8 s on 16 vCPUs (Intel Xeon).", "melt, quench and vibrations of the glass with PET-MAD, 6 runs (107 atoms): 2,308 to 2,404 s each on 4 vCPUs (AMD EPYC).", "r²SCAN relaxation of the glass in our DFT code, 6 runs (107 atoms): 113 to 614 s each on 16 vCPUs (AMD EPYC, Intel Xeon).", "levels of the glass in our DFT code, once with HSE06 and twice with dielectric-dependent PBE0, 6 runs (107 atoms): 336 to 632 s each on 16 vCPUs (AMD EPYC, Intel Xeon).", "melt and quench of the insulator on the channel with PET-MAD, 10 runs (287 atoms): 850 to 3,251 s each on 16 vCPUs (AMD EPYC, Intel Xeon).", "r²SCAN relaxation of the stack in our DFT code, 10 runs (383 atoms): 205 to 631 s each on 16 vCPUs (AMD EPYC, Intel Xeon)."]}